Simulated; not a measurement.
{"step": "Ir(CH2CHCH2)2* + H* → Ir(CH2CHCH2)* + CH3CHCH2*", "face": "Ir(211)", "about": "Part of a network of reactions for the thermal atomic layer deposition of Ir on itself. The slab was cut from the crystal at rev-vdW-DF2's lattice (a = 3.859 Å), and is 8.5 Å thick, with its lowest 50% of atoms held. It has (111) terraces three atoms wide, between (100) steps. In rev-vdW-DF2's tests of this slab with Cl, CO and an adatom, a finer k-mesh than the energies' moved an energy of adsorption by up to 0.008 eV (0.4%), a wider cell (where the site was the same) by 0.009 eV (0.5%), and more held layers by 0.02 eV (1.2%), where the percentages are of those energies' mean size.", "method": "Plane-wave PAW DFT in our DFT code. rev-vdW-DF2 made the structures and vibrations, from starts that learned potentials proposed, and r²SCAN+rVV10, optB88-vdW and RPBE are single points on those structures. optB88-vdW is close kin to rev-vdW-DF2, so their agreement shows little, and RPBE has no dispersion, so it binds large fragments too weakly. A star marks what is adsorbed. Each fragment is alone in its cell on a clean face, where a film that grows is crowded and rough. Energies are electronic, with no zero-point energy unless they say so. The slab is Ir72, with its lowest 36 atoms held, in a cell of 1.09 nm² by 25 Å, with a dipole correction. Its k-mesh is 2×2 shifted for structures and 3×3 shifted for energies, which are extrapolated from a Gaussian smearing of 0.2 eV. Each energy had a search for lower electronic states. rev-vdW-DF2's also tested for a magnet, and the other methods have spin only where it found one. Wavenumbers are with the slab held still, so by the reduced mass the stretch of a bond to one of its atoms is too low, by up to about half where that atom is much the lighter. Reactants and products are each at their lowest found, and apart, from runs that aren't among those timed here. Atoms count as bonded within 1.22 times the sum of their covalent radii plus 0.1 Å, and hollows of different stacking aren't told apart.", "search": "The learned potential PET-MAD began 32 scans, and refined the lowest, which it also tried at 24 other places. Another learned potential climbed from 32 copies of the lowest tops. DFT tried 3 of the lowest paths, and a lower one may exist. Moves between sites and conformers are taken to be faster than the step. One calculator jumped between all these structures, which is the likely cause of any warning on its trajectory's energy.", "known_errors": ["Against 15 barriers of small molecules on Ru, Rh, Ir and NiAl, derived from measurements (three are those of functionals that match molecular beams, one of them RPBE), the mean absolute error was 0.41 eV (46% of the mean size) in rev-vdW-DF2, 0.50 (55%) in r²SCAN+rVV10, 0.35 (39%) in optB88-vdW and 0.16 (18%) in RPBE. On average rev-vdW-DF2 put the 7 from the gas 0.56 eV (77%) too low, the 5 splittings on the surface 0.29 eV (31%) too low and the 3 recombinations 0.28 eV (22%) too high. In rev-vdW-DF2, 29 differences between them of over 0.2 eV (0.87 on average) were 58% off, and 86% had the right sign. So rev-vdW-DF2 missed our pass mark (0.2 eV and 25%, with differences under 50% off and 85% right in sign). RPBE met it. Trends between faces are barely tested. No measured case had a halogen, a precursor or a large ligand, or was on Mo or a silicide.", "In all 26 whole reactions that were checked against tabulated enthalpies (of metal halides, carbonyls and RuO₄), all four methods put the way from the gaseous precursor to the film too far uphill, by a mean 1.6 to 1.9 eV a molecule (47% to 57% of the mean size). Their spread doesn't show this error, and how it's shared among the steps is unknown.", "A random 162 steps were searched again on PET-MAD alone, about three times as hard and from another seed. In rev-vdW-DF2 its top was over 0.1 eV lower (about 14% of a typical barrier) in 24, and that much higher in 11. Only 10 of the lower ones were converged saddles that lead to the products, and those were at most 0.5 eV lower.", "As a test of the program alone, VASP made r²SCAN+rVV10 single points on the same structures for 1099 steps of smaller fragments without spin. Its barriers differed from our DFT code's by a mean 0.004 eV (0.6% of their mean size), and by at most 0.03."], "outcome": "The top is a saddle that was converged on DFT's forces, with a negative curvature along its mode. DFT relaxations from its two sides gave the structures before and after it. Those could stop at 0.05 eV/Å, so either may be a shelf and no true minimum.", "top_above_the_reactants_eV": {"rev-vdW-DF2": 1.15, "r²SCAN+rVV10": 1.17, "optB88-vdW": 1.18, "RPBE": 1.19, "range": "0.04 eV, 3% of their mean size (0.03 eV without RPBE)"}, "reaction_energy_eV": {"rev-vdW-DF2": 0.11, "r²SCAN+rVV10": 0.2, "optB88-vdW": 0.03, "RPBE": -0.25, "range": "0.45 eV, 305% of their mean size (0.17 eV without RPBE)", "signs": "differ, but only by RPBE's"}, "rates": {"about": "By transition-state theory, at kT/h over the highest in free energy of the top and the two sides, with no tunnelling, diffusion or count of equivalent paths. Where two fragments meet, a constant is per site, and is to be multiplied by both coverages. The adsorbate's atoms vibrate harmonically on a rigid slab, with imaginary modes and those under 50 cm⁻¹ raised to that, which understates the entropy of what is loosely bound.", "°C": [200, 300, 400], "forward": {"rev-vdW-DF2_zero_point_change_to_the_top_eV": 0.02, "rev-vdW-DF2_prefactor_over_the_top_at_300_°C_per_s": "6.8e+12", "log10_rate_constant_per_s": {"rev-vdW-DF2": [0.4, 2.6, 4.1], "r²SCAN+rVV10": [0.1, 2.4, 4.0], "optB88-vdW": [0.1, 2.3, 3.9], "RPBE": [-0.1, 2.2, 3.8], "range": [0.5, 0.4, 0.3], "range_without_RPBE": [0.3, 0.3, 0.2]}}, "backward": {"rev-vdW-DF2_zero_point_change_to_the_top_eV": -0.12, "rev-vdW-DF2_prefactor_over_the_top_at_300_°C_per_s": "1.1e+12", "log10_rate_constant_per_s": {"rev-vdW-DF2": [2.2, 4.0, 5.2], "r²SCAN+rVV10": [3.0, 4.6, 5.7], "optB88-vdW": [1.1, 3.0, 4.4], "RPBE": [-2.0, 0.4, 2.2], "range": [5.0, 4.2, 3.5], "range_without_RPBE": [1.9, 1.6, 1.3]}}}, "in_rev-vdW-DF2": {"apart": {"Ir(CH2CHCH2)2*": "Ir to 5 Ir; C to 1 Ir (×3)", "H*": "H to 2 Ir", "Ir(CH2CHCH2)*": "Ir to 5 Ir; C to 1 Ir", "CH3CHCH2*": "C to 1 Ir (×2)"}, "along_the_path": {"before": {"eV_against_the_top_on_the_structures_mesh": -0.66, "parting_Ir1–C10_Å": 2.14, "forming_C10–H18_Å": 2.69, "bonded": "Ir to 5 Ir; C to 1 Ir (×3); H to 1 Ir"}, "top": {"eV_against_the_top_on_the_structures_mesh": 0.0, "parting_Ir1–C10_Å": 2.32, "forming_C10–H18_Å": 1.45, "bonded": "Ir to 5 Ir; C to 1 Ir (×3)"}, "after": {"eV_against_the_top_on_the_structures_mesh": -0.65, "parting_Ir1–C10_Å": 3.48, "forming_C10–H18_Å": 1.1, "bonded": "Ir to 5 Ir; C to 1 Ir (×2); C to 2 Ir; H to 1 Ir"}}, "at_the_top": {"bonds_to_the_slab_Å": {"Ir1–Ir(s)": [2.62, 2.64, 2.73, 2.74, 2.78], "C2–Ir(s)": [2.12], "C13–Ir(s)": [2.15], "C15–Ir(s)": [2.14]}, "own_bonds_Å": {"Ir1–C5": 2.21, "C2–C5": 1.49, "Ir1–C7": 2.17, "C5–C7": 1.42, "Ir1–C10": 2.32, "C10–C13": 1.51, "C13–C15": 1.44, "Ir1–H18": 1.64}, "bader_charge_e": -0.04, "bader_charges_e": {"Ir1": 0.21, "C2": -0.14, "C5": -0.07, "C7": -0.1, "C10": -0.08, "C13": -0.09, "C15": -0.1}, "work_function_eV": {"clean": 5.53, "with_it": 4.43}, "d_band_centre_of_the_bonded_atoms_when_clean_eV": -2.1, "largest_move_of_a_slab_atom_Å": 0.12, "wavenumbers_cm-1": "695i 67 81 103 126 132 146 174 182 187 338 376 380 401 422 449 464 509 582 631 760 780 804 852 871 887 895 930 939 986 1040 1080 1123 1136 1149 1201 1212 1315 1341 1359 1389 1434 1446 2072 2594 2684 2927 2978 2985 2986 3013 3038 3087 3120", "structure_Å": "Ir1 0.00 0.00 0.88; C2 0.41 -2.77 2.06; H3 1.40 -3.30 2.09; H4 -0.32 -3.38 2.61; C5 0.51 -1.37 2.54; H6 -0.12 -1.11 3.40; C7 1.61 -0.51 2.24; H8 2.46 -0.93 1.69; H9 1.85 0.31 2.91; C10 -1.51 1.05 2.30; H11 -1.69 2.12 2.11; H12 -1.24 0.90 3.36; C13 -2.74 0.27 1.94; H14 -3.67 0.91 1.97; C15 -2.94 -1.13 2.20; H16 -3.95 -1.49 2.37; H17 -2.16 -1.70 2.70; H18 -0.15 1.31 1.85; Ir(s) 1.09 -0.81 -1.35; Ir(s) -1.04 0.94 -1.36; Ir(s) 1.42 1.76 -0.65; Ir(s) -2.50 -0.85 0.12; Ir(s) -0.34 -2.64 0.08"}}, "run_times": ["a search for a fragment's poses with the learned potential PET-MAD (89 atoms): 967 s on 16 vCPUs (AMD EPYC).", "a search for a step's saddles with the learned potential PET-MAD (90 atoms): 2,681 s on 16 vCPUs (AMD EPYC).", "rev-vdW-DF2 search for a saddle and its ends in our DFT code, with the learned potential PET-MAD choosing the steps, 2 runs (90 atoms): 733 to 2,507 s each on 16 vCPUs (AMD EPYC).", "rev-vdW-DF2 relaxation of a slab in our DFT code (72 atoms): 37 s on 16 vCPUs (AMD EPYC).", "rev-vdW-DF2 single point on a slab in our DFT code, with a search for lower electronic states, 3 runs (72 to 90 atoms): 23 to 327 s each on 16 vCPUs (AMD EPYC).", "r²SCAN+rVV10 single point on a slab in our DFT code, with a search for lower electronic states, 2 runs (72 to 90 atoms): 120 to 140 s each on 16 vCPUs (AMD EPYC).", "optB88-vdW single point on a slab in our DFT code, with a search for lower electronic states, 2 runs (72 to 90 atoms): 48 to 156 s each on 16 vCPUs (AMD EPYC, Intel Xeon).", "RPBE single point on a slab in our DFT code, with a search for lower electronic states, 2 runs (72 to 90 atoms): 37 to 59 s each on 16 vCPUs (AMD EPYC).", "searches for saddles and their ends with a learned potential, and not DFT (90 atoms): 30 s on one shared H100.", "rev-vdW-DF2 force constants of an adsorbate by finite differences in our DFT code, 3 runs (90 atoms): 696 to 1,354 s each on 16 vCPUs (AMD EPYC, Intel Xeon)."]}